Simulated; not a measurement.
{"molecule": "Hf(NMe2)3(SMe)", "what": "The cross section and rate for the ionisation of tris(dimethylamido)(methanethiolato)hafnium by electrons, with its polarisability, in the gas", "formula": "C7H21HfN3S", "ligands": {"NMe2": "dimethylamido", "SMe": "methanethiolato"}, "about": "Each species is calculated as one molecule in vacuum, in its lowest form found. Molecules are chosen to fill series, and some have never been made.", "series": ["The ions of M(NMe2)3(SMe), in the gas", "The ions of Hf(SMe)X3, in the gas", "The ions of Hf(NMe2)3X, in the gas", "The ions of Hf(NMe2)₄₋ₙ(SMe)ₙ, in the gas"], "method": {"structure": "The lowest form found of the neutral, a singlet, from starts that the learned potential OrbMol-v2 proposed. It was relaxed in ωB97X-D3(BJ), in PySCF.", "cross_section": "The binary-encounter-Bethe (BEB) model of Kim and Rudd (Phys. Rev. A 50, 3954), a formula with no fitted constant, on the binding and kinetic energies of Hartree–Fock orbitals from PySCF 2.15.1. Those are in def2-TZVP. The level with the largest share (45%) of the orbital that ωB97X-D3(BJ)'s ion lacks is moved to ωB97M-V's vertical ionisation energy, as is any that lies above that, and the others keep Hartree–Fock's energies, which are often too deep. The rates depend strongly on those levels, so they're rougher than the peak. It's the total over all the ions that a collision gives, but leaves out excitation followed by autoionisation. Orbitals of like energies are listed together. Atoms beyond Ne have that basis uncontracted, and SBKJC core potentials, after Huo and Kim (Chem. Phys. Lett. 319, 576). Ionisation from those cores is left out.", "on_G₀W₀'s_levels": "The same sum, on ωB97X-D3(BJ)'s orbitals in that basis, with their binding energies from PySCF's G₀W₀ (density-fitted, by analytic continuation), and with no level moved. Each estimates a band of the photoelectron spectrum, without spin–orbit coupling, though beyond about 20 eV a real band often breaks up into satellites. Levels that DFT puts deeper than 40 eV only keep DFT's energies, and are marked so. A level's make-up is Löwdin's, in the free atoms' orbitals.", "dipole_and_polarisability": "ωB97M-V without its VV10 term, in PySCF, with all electrons in x2c-TZVPPall and diffuse functions. The polarisability is the electronic part alone, from the dipole in small static fields."}, "checks_against_measurements": ["On 1 measured peak cross section of a transition metal's compound, BEB on Hartree–Fock's levels is off by 0.30 Å² (2.0%), but that is too few to judge. BEB on G₀W₀'s levels is off by 9.7%.", "The rates, and the cross sections away from the peak, aren't checked.", "On 23 measured first photoelectron bands of transition metals' compounds (mostly closed shells), G₀W₀ is off by a mean of 0.25 eV (2.6%) and at most 0.7 eV, which passes the limit of 5% that was set beforehand. Their deeper levels aren't checked.", "On 16 measured polarisabilities (of hydrides, halides, three metallocenes and OsO4), ωB97M-V is off by a mean of 0.31 Å³ (3.6%), which passes the limit of 6% that was set beforehand, as do its trends. It had no case like this one, so this counts as unchecked."], "vertical_ionisation_energy_eV": {"ωB97M-V": 7.89, "PBE0-D3(BJ)": 7.42, "r²SCAN-D4": 7.12, "B2GP-PLYP-D3(BJ)": 7.86}, "Hartree–Fock_orbitals_[binding_eV,kinetic_eV,electrons]": [[8.8, 25.2, 2, "moved to the ionisation energy"], [9.4, 38.2, 4], [9.7, 33.7, 2], [10.1, 24.5, 2], [12.5, 40.4, 6], [12.8, 27.1, 2], [14.0, 33.5, 6], [14.7, 27.4, 6], [15.6, 25.4, 4], [16.3, 33.5, 6], [16.9, 27.4, 10], [17.5, 27.7, 2], [22.1, 23.8, 2], [22.4, 39.0, 6], [25.9, 36.7, 6], [27.2, 25.3, 2], [31.9, 47.1, 6], [44.4, 42.8, 6], [80.9, 33.1, 2], [306.2, 436.0, 14], [422.5, 601.9, 6]], "BEB_cross_section_Å²": {"8 eV": 0.0275, "10 eV": 0.786, "12 eV": 2.43, "15 eV": 5.51, "20 eV": 12.6, "30 eV": 23.2, "50 eV": 31.9, "70 eV": 33.8, "100 eV": 32.8, "200 eV": 25.9, "500 eV": 15.2, "1000 eV": 9.18}, "its_peak": {"eV": 74, "Å²": 33.8}, "BEB_rate_coefficient_for_Maxwellian_electrons_m³_per_s": {"kT = 2 eV": {"value": 1.3e-15, "with_the_methods'_highest_and_lowest_ionisation_energies": [1.3e-15, 1.7e-15]}, "kT = 3 eV": {"value": 8.4e-15, "with_the_methods'_highest_and_lowest_ionisation_energies": [8.4e-15, 9.9e-15]}, "kT = 5 eV": {"value": 4.9e-14, "with_the_methods'_highest_and_lowest_ionisation_energies": [4.9e-14, 5.3e-14]}, "kT = 10 eV": {"value": 2.4e-13, "with_the_methods'_highest_and_lowest_ionisation_energies": [2.4e-13, 2.5e-13]}}, "on_G₀W₀'s_levels": {"G₀W₀_levels_[binding_eV,kinetic_eV,electrons,make-up]": [[8.1, 29.4, 2, "53% S 3p, 30% N 2p"], [8.4, 39.3, 4, "63% N 2p"], [8.7, 31.2, 2, "35% N 2p, 31% S 3p"], [9.3, 24.7, 2, "66% S 3p"], [11.2, 42.3, 6, "43% N 2p, 20% C 2p"], [12.0, 26.1, 2, "43% S 3p, 33% C 2p"], [13.0, 33.8, 6, "52% C 2p, 33% H 1s"], [13.8, 28.1, 6, "59% C 2p, 38% H 1s"], [14.4, 25.7, 4, "56% C 2p, 32% H 1s"], [15.0, 34.1, 6, "49% C 2p, 27% N 2p"], [15.5, 28.0, 10, "51% C 2p, 24% H 1s"], [16.0, 27.6, 2, "46% C 2p, 22% N 2p"], [19.3, 31.5, 2, "24% S 3s, 24% H 1s"], [19.7, 36.6, 4, "29% H 1s, 20% C 2p"], [19.7, 40.4, 2, "31% H 1s, 22% C 2p"], [22.8, 37.9, 6, "47% C 2s, 31% H 1s"], [23.3, 25.4, 2, "38% C 2s, 28% S 3s"], [27.0, 47.7, 6, "41% N 2s, 27% C 2s"], [40.2, 42.7, 6, "96% Hf 5p", "DFT's"], [72.3, 33.5, 2, "96% Hf 5s", "DFT's"], [280.1, 435.5, 14, "99% C 1s", "DFT's"], [391.4, 601.4, 6, "100% N 1s", "DFT's"]], "BEB_cross_section_Å²": {"10 eV": 1.41, "12 eV": 3.51, "15 eV": 7.63, "20 eV": 16.3, "30 eV": 28.2, "50 eV": 37.4, "70 eV": 39.0, "100 eV": 37.5, "200 eV": 29.3, "500 eV": 17.0, "1000 eV": 10.2}, "its_peak": {"eV": 70, "Å²": 39.0}, "BEB_rate_coefficient_for_Maxwellian_electrons_m³_per_s": {"kT = 2 eV": 1.8e-15, "kT = 3 eV": 1.2e-14, "kT = 5 eV": 6.4e-14, "kT = 10 eV": 3e-13}, "agreement": "Its first level, at 8.06 eV, is 2% above ωB97M-V's vertical ionisation energy. Its peak is 15% above that on Hartree–Fock's levels, and its rate at kT = 3 eV is 38% above theirs."}, "in_ωB97M-V": {"dipole_moment_D": 2.33, "mean_polarisability_Å³": 27.1}, "atoms_in_ωB97X-D3(BJ)_Å": "Hf 0.000 0.000 0.000; C -1.313 -2.193 1.301; N -0.510 -1.036 1.657; C -0.307 -0.876 3.078; H -1.444 -2.252 0.200; H -2.329 -2.148 1.736; H -0.843 -3.144 1.619; H 0.222 -1.744 3.517; H -1.267 -0.766 3.620; H 0.299 0.022 3.277; C 1.575 -2.541 -1.122; N 1.107 -1.178 -1.229; C 1.414 -0.561 -2.506; H 1.130 -3.193 -1.900; H 1.310 -2.960 -0.138; H 2.675 -2.606 -1.227; H 2.504 -0.511 -2.692; H 0.947 -1.097 -3.355; H 1.036 0.479 -2.537; C 2.438 2.060 0.086; N 1.113 1.630 0.470; C 0.417 2.578 1.321; H 2.414 3.015 -0.475; H 3.092 2.214 0.967; H 2.915 1.301 -0.554; H -0.592 2.203 1.577; H 0.276 3.558 0.825; H 0.954 2.755 2.274; C -1.397 2.035 -2.208; S -2.087 0.778 -1.083; H -1.157 1.594 -3.186; H -2.149 2.822 -2.359; H -0.492 2.506 -1.794", "run_times": ["ωB97X-D3(BJ) relaxations of a neutral species, with its vibrations, and its single points in four functionals and with spin–orbit coupling, and its ions at that structure, its Hartree–Fock orbitals and its dipole in small fields, in PySCF (33 atoms): 3,061 s on 16 vCPUs (AMD EPYC).", "ωB97X-D3(BJ) single points of a neutral and its cation, with the neutral's Hartree–Fock orbitals and G0W0 levels, in PySCF (33 atoms): 522 s on 32 vCPUs (Intel Xeon)."]}